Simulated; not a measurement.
{"formula": "NaAu2F7", "space_group": "C2/c", "property": "spin–orbit splittings at the band edges", "method": {"name": "r²SCAN with spin–orbit coupling", "program": "dft", "known_error": "In our tests on 11 semiconductors with no atom heavier than tellurium, r²SCAN's split-off energies were typically 5% under the measured ones (in Carrier and Wei, arXiv:cond-mat/0403409), while its gaps are usually too narrow, and its spin splittings have had only one test against measurement (Sakano et al., arXiv:1205.3005)."}, "notes": ["The bands, and so the gap, were made self-consistent with spin–orbit coupling, with no atom moved.", "The crystal has an inversion, which with time reversal keeps every level twofold, so no band's spins are split.", "Coordinates of k are in the reciprocal axes of the conventional cell.", "The remaining notes are on the crystal's structure and ground state.", "In our tests on compounds of Rh, Ir, Pd, Pt or Au with oxygen or a halogen, the gap in r²SCAN was typically 30 to 50% narrower than HSE06's, which may itself be too wide.", "With spin–orbit coupling a gap in r²SCAN is usually too narrow, so it needn't be nearer the real one than the gap without."], "caution": "The crystal's structure or ground state is in some doubt; see the notes after the results.", "values": {"r²SCAN_gap_without_the_coupling_eV": 2.59, "r²SCAN_gap_with_the_coupling_eV": 2.42, "valence_top_at": "zone-boundary point k = (1, 0, 0)", "conduction_bottom_at": "Γ", "valence_spin_splitting_meV": 0, "valence_spin_splitting_coefficient_α_eV_Å": 0, "conduction_spin_splitting_meV": 0, "conduction_spin_splitting_coefficient_α_eV_Å": 0}, "structure": {"cell": {"a": 9.884, "b": 8.882, "c": 7.543, "beta": 111.41}, "sites": [["Na", "4e", 0, 0.1905, 0.25], ["Au", "8f", 0.1865, 0.4389, 0.8799], ["F", "4e", 0, 0.6715, 0.25], ["F", "8f", 0.1329, -0.0356, -0.0095], ["F", "8f", 0.0848, 0.3973, 0.4424], ["F", "8f", 0.2074, 0.2255, 0.1761]], "relaxed_in": "r²SCAN", "starting_structure": "a guess, made by putting other elements into another crystal's structure, and relaxing or resizing it with learned potentials"}, "ground_state": {"method": "r²SCAN", "program": "dft", "energy_above_hull_meV_per_atom": 20, "magnetic_order": "none"}, "notes_on_the_results": {"notes": ["Without the coupling, neither edge is a threefold level that lies clear of the other bands, so no split-off energy is given.", "The remaining notes are on the crystal's structure and ground state.", "The crystal's relaxation moved far from the starting structure."]}, "run_times": {"this_property": ["r²SCAN+SOC single point with band energies (20 atoms, 45 k-points, with a search for the band edges over many further k-points): 25 s on 16 vCPUs (Intel Xeon)."]}}